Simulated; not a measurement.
{"material": "amorphous La₀.₈Mg₀.₂O₁.₄ on 4H-SiC", "family": "amorphous insulators on GaN and silicon carbide", "design": {"channel": "4H-SiC", "host": "La", "guest": "Mg", "share": 0.2, "nitrogen": 0}, "what": "one cell of amorphous La₀.₈Mg₀.₂O₁.₄", "formula": "La32Mg8O56", "method": "Quenched from the melt with the learned potential PET-MAD, which also gave the vibrations, and relaxed with its cell in r²SCAN (our DFT code). The gap with vibrations is from one snapshot, so its difference from the gap at rest is noisy. A gap is at Γ. It passes over one filled level for every 20 anions, and up to as many empty ones that are spread over fewer than ten atoms. The optical permittivity is from r²SCAN in VASP.", "check_against_measurements": {"summary": "Barriers for holes were compared with 18 photoemission values from three groups, mostly of simple oxides on GaN. A change of insulator within one group's values was 0.63 eV off, against 1.03 eV for predicting no change, but among the metal oxides alone it was hardly better than predicting no change. Barriers for electrons failed the same check (1.6 eV off, no better than no change), and oxynitrides, the interface's own dipole and the other properties are unchecked.", "properties": {"barrier for holes": {"bar": "missed, with an error in a change of 0.63 eV, where 0.5 was allowed and predicting no change gives 1.03", "least_change_taken_as_resolved": "0.65 eV"}}, "failed": {"barrier for electrons": "an error in a change of 1.63 eV, against a bar of 0.50 and 1.60 for predicting no change"}}, "known_limit": "Against 12 measured cases on GaN and SiC, ten of this method's conduction edges were within about 0.8 eV, as often high as low. MgO's was about 3 eV too low, and that of an oxide of Al and Ti 1.5 eV too high. So a change in the barrier for electrons between insulators was no better than predicting none.", "caveats": ["By our own rule, a cell is partly crystallised if its cations' strongest Bragg peak is over half a perfect crystal's. Glassy ones have 0.15 to 0.4 of it, and some lie between.", "The hybrid's gaps of these glasses can miss those of real films by about 2 eV either way. Silica's is 9.9 eV against a measured 8.9 (Afanas'ev and Stesmans, 2000), and MgO's barriers on GaN are 2.3 eV for holes and 0.1 for electrons, against a measured 1.2 and 2.8 (Supardan and colleagues, 2019)."], "quench_ps": 13.8, "partly_crystallised": false, "density_g_cm3": 5.87, "optical_permittivity_zz": 4.176, "gap_ev": {"r2scan": 3.771, "hse06": 4.743, "dielectric_dependent_pbe0": 5.385, "dielectric_dependent_pbe0_with_vibrations": 5.155}, "cations": {"La": {"anions_around": 6.562, "median_bond_angstrom": 2.465}, "Mg": {"anions_around": 4.25, "median_bond_angstrom": 1.98}}, "largest_force_left_ev_angstrom": 0.055, "structure_from_learned_potential": {"lattice_angstrom": [[11.605, 0.0, 0.0], [0.0, 11.605, 0.0], [0.0, 0.0, 11.605]], "sites_fractional": [["O", 0.5056, 0.008, 0.8443], ["La", 0.9474, 0.8817, 0.1112], ["Mg", 0.2808, 0.663, 0.354], ["O", 0.611, 0.5639, 0.5455], ["La", 0.0482, 0.1509, 0.3029], ["La", 0.3371, 0.7357, 0.5939], ["O", 0.0536, 0.0471, 0.1083], ["O", 0.3072, 0.557, 0.689], ["O", 0.8634, 0.6204, 0.4716], ["O", 0.3677, 0.5624, 0.4523], ["La", 0.4731, 0.8914, 0.2943], ["O", 0.4838, 0.6896, 0.201], ["La", 0.25, 0.0698, 0.0897], ["O", 0.5039, 0.8092, 0.4911], ["La", 0.5255, 0.5167, 0.3256], ["La", 0.6116, 0.1867, 0.4851], ["La", 0.1323, 0.7051, 0.9217], ["O", 0.2576, 0.9234, 0.5492], ["La", 0.7437, 0.3099, 0.1984], ["O", 0.2559, 0.3652, 0.8477], ["Mg", 0.3884, 0.6083, 0.8239], ["La", 0.7513, 0.2197, 0.7628], ["O", 0.5388, 0.39, 0.1693], ["O", 0.2582, 0.0256, 0.8888], ["O", 0.3342, 0.6521, 0.9757], ["Mg", 0.1755, 0.4684, 0.7387], ["O", 0.8239, 0.5499, 0.7161], ["O", 0.2175, 0.1568, 0.683], ["Mg", 0.9985, 0.3873, 0.1582], ["O", 0.1203, 0.2755, 0.1098], ["La", 0.9767, 0.1738, 0.9621], ["O", 0.7026, 0.6077, 0.2952], ["O", 0.6849, 0.814, 0.9304], ["O", 0.1348, 0.7698, 0.1135], ["O", 0.9937, 0.853, 0.6038], ["O", 0.9156, 0.9754, 0.3151], ["O", 0.8983, 0.694, 0.1653], ["O", 0.6792, 0.8881, 0.1856], ["La", 0.6585, 0.6473, 0.7791], ["La", 0.3008, 0.1295, 0.4931], ["La", 0.9907, 0.6498, 0.6213], ["La", 0.8722, 0.0114, 0.5411], ["O", 0.8803, 0.3338, 0.0445], ["O", 0.9325, 0.3105, 0.8057], ["O", 0.4742, 0.7506, 0.7568], ["La", 0.393, 0.8639, 0.9079], ["O", 0.9614, 0.0738, 0.7584], ["La", 0.0391, 0.2454, 0.6268], ["La", 0.3673, 0.1768, 0.8133], ["O", 0.4314, 0.9599, 0.0953], ["O", 0.6346, 0.2303, 0.9332], ["O", 0.8439, 0.2226, 0.5626], ["O", 0.9923, 0.8435, 0.9059], ["O", 0.2898, 0.8163, 0.299], ["O", 0.8259, 0.0383, 0.9792], ["La", 0.461, 0.4417, 0.6043], ["La", 0.2437, 0.4095, 0.0402], ["O", 0.1535, 0.6857, 0.4699], ["O", 0.0652, 0.5125, 0.0391], ["O", 0.2421, 0.5659, 0.2226], ["La", 0.6266, 0.0286, 0.0234], ["O", 0.5125, 0.4998, 0.8021], ["O", 0.0091, 0.5064, 0.283], ["O", 0.6954, 0.9767, 0.4482], ["Mg", 0.0727, 0.6201, 0.1724], ["O", 0.4648, 0.1328, 0.6284], ["La", 0.5551, 0.944, 0.651], ["Mg", 0.3161, 0.7006, 0.1414], ["O", 0.675, 0.3574, 0.3837], ["Mg", 0.8725, 0.6015, 0.3042], ["O", 0.3709, 0.2369, 0.0422], ["O", 0.7007, 0.5394, 0.965], ["O", 0.2584, 0.1101, 0.2828], ["La", 0.447, 0.2158, 0.2434], ["O", 0.7205, 0.0428, 0.6913], ["La", 0.1204, 0.8768, 0.4129], ["O", 0.4355, 0.3121, 0.4251], ["La", 0.7798, 0.4367, 0.5364], ["O", 0.0574, 0.5727, 0.7988], ["O", 0.9166, 0.2864, 0.2775], ["O", 0.0643, 0.0633, 0.4971], ["O", 0.2404, 0.7994, 0.7766], ["La", 0.6798, 0.7006, 0.1103], ["La", 0.6933, 0.7423, 0.4682], ["La", 0.5539, 0.3995, 0.9685], ["La", 0.1353, 0.9661, 0.7198], ["O", 0.1508, 0.2722, 0.4439], ["La", 0.832, 0.9073, 0.8148], ["O", 0.4724, 0.0738, 0.3832], ["O", 0.7239, 0.8021, 0.6573], ["O", 0.0773, 0.4479, 0.5967], ["Mg", 0.7451, 0.0018, 0.2885], ["La", 0.1592, 0.4587, 0.4128], ["O", 0.6525, 0.1348, 0.2159], ["La", 0.9024, 0.483, 0.9023], ["O", 0.6351, 0.3285, 0.6396]]}, "structure_after_r2scan": {"lattice_angstrom": [[11.885, 0.381, 0.033], [0.381, 11.646, -0.264], [0.033, -0.264, 11.332]], "sites_fractional": [["O", 0.4977, 0.0123, 0.8559], ["La", 0.9282, 0.8989, 0.1149], ["Mg", 0.258, 0.6412, 0.3397], ["O", 0.6102, 0.5678, 0.5451], ["La", 0.0093, 0.1634, 0.3118], ["La", 0.3408, 0.7407, 0.579], ["O", 0.0409, 0.0688, 0.1208], ["O", 0.3117, 0.5694, 0.6897], ["O", 0.8593, 0.6038, 0.4842], ["O", 0.3664, 0.5661, 0.4483], ["La", 0.4731, 0.8947, 0.286], ["O", 0.5216, 0.6992, 0.184], ["La", 0.2448, 0.1011, 0.1149], ["O", 0.5103, 0.8054, 0.4807], ["La", 0.5217, 0.5424, 0.3145], ["La", 0.5974, 0.1646, 0.5028], ["La", 0.1298, 0.7206, 0.9238], ["O", 0.256, 0.9221, 0.538], ["La", 0.7442, 0.3463, 0.1745], ["O", 0.2812, 0.3774, 0.8486], ["Mg", 0.3945, 0.6322, 0.8201], ["La", 0.7588, 0.2312, 0.7586], ["O", 0.5421, 0.4047, 0.1585], ["O", 0.2374, 0.0475, 0.9068], ["O", 0.331, 0.6793, 0.9746], ["Mg", 0.1914, 0.4777, 0.7414], ["O", 0.8021, 0.4724, 0.7155], ["O", 0.2001, 0.1558, 0.6837], ["Mg", 0.0157, 0.3984, 0.1741], ["O", 0.1564, 0.2979, 0.1814], ["La", 0.9713, 0.147, 0.9482], ["O", 0.7167, 0.5553, 0.2865], ["O", 0.7779, 0.7312, 0.909], ["O", 0.0964, 0.7839, 0.1362], ["O", 0.9702, 0.8424, 0.6325], ["O", 0.8945, 0.9976, 0.3061], ["O", 0.8831, 0.6913, 0.198], ["O", 0.6848, 0.8981, 0.1605], ["La", 0.6709, 0.6276, 0.7586], ["La", 0.29, 0.1198, 0.4879], ["La", 0.0169, 0.6413, 0.594], ["La", 0.8665, 0.0054, 0.5367], ["O", 0.9125, 0.3204, 0.0608], ["O", 0.9568, 0.3033, 0.817], ["O", 0.4781, 0.7665, 0.7626], ["La", 0.3745, 0.8832, 0.9165], ["O", 0.9446, 0.0769, 0.7434], ["La", 0.0321, 0.252, 0.6267], ["La", 0.3493, 0.1792, 0.8135], ["O", 0.4185, 0.974, 0.103], ["O", 0.6544, 0.2364, 0.94], ["O", 0.8369, 0.2185, 0.5439], ["O", 0.0114, 0.8804, 0.9072], ["O", 0.3094, 0.7847, 0.2851], ["O", 0.8165, 0.0268, 0.9743], ["La", 0.4599, 0.4442, 0.5958], ["La", 0.2509, 0.4189, 0.0544], ["O", 0.1571, 0.7024, 0.4673], ["O", 0.0649, 0.517, 0.0465], ["O", 0.3151, 0.5423, 0.2049], ["La", 0.6216, 0.054, 0.0225], ["O", 0.5189, 0.5184, 0.8024], ["O", 0.0571, 0.5307, 0.2952], ["O", 0.6856, 0.9705, 0.4392], ["Mg", 0.0404, 0.6391, 0.1725], ["O", 0.4479, 0.1174, 0.6284], ["La", 0.5544, 0.9344, 0.6632], ["Mg", 0.3613, 0.6877, 0.1406], ["O", 0.6066, 0.3445, 0.3923], ["Mg", 0.8857, 0.5577, 0.3177], ["O", 0.3784, 0.2452, 0.0505], ["O", 0.7148, 0.4942, 0.9977], ["O", 0.214, 0.0449, 0.3028], ["La", 0.4694, 0.2493, 0.2538], ["O", 0.7094, 0.0509, 0.687], ["La", 0.1373, 0.8845, 0.3703], ["O", 0.3691, 0.3109, 0.4389], ["La", 0.7615, 0.4192, 0.5084], ["O", 0.0567, 0.5847, 0.7967], ["O", 0.8945, 0.3715, 0.3068], ["O", 0.0473, 0.0494, 0.4956], ["O", 0.236, 0.8077, 0.7767], ["La", 0.7094, 0.6865, 0.1053], ["La", 0.6991, 0.7365, 0.4605], ["La", 0.5465, 0.4007, 0.9557], ["La", 0.1245, 0.9638, 0.7088], ["O", 0.1277, 0.2513, 0.4404], ["La", 0.8425, 0.8891, 0.8038], ["O", 0.4631, 0.0855, 0.3641], ["O", 0.7166, 0.7946, 0.6531], ["O", 0.1097, 0.441, 0.5947], ["Mg", 0.7287, 0.0118, 0.2805], ["La", 0.1945, 0.4185, 0.407], ["O", 0.6589, 0.156, 0.2087], ["La", 0.9108, 0.4769, 0.904], ["O", 0.6155, 0.3139, 0.6471]]}, "run_times": ["r²SCAN and HSE06 on the channel's crystal in our DFT code (8 atoms): 8 s on 16 vCPUs (Intel Xeon).", "melt, quench and vibrations of the glass with PET-MAD, 6 runs (96 atoms): 672 to 782 s each on 4 vCPUs (Intel Xeon).", "r²SCAN relaxation of the glass in our DFT code, 6 runs (96 atoms): 94 to 1,003 s each on 16 vCPUs (AMD EPYC).", "levels of the glass in our DFT code, once with HSE06 and twice with dielectric-dependent PBE0, 6 runs (96 atoms): 298 to 543 s each on 16 vCPUs (AMD EPYC, Intel Xeon).", "melt and quench of the insulator on the channel with PET-MAD, 10 runs (264 atoms): 1,046 to 1,795 s each on 16 vCPUs (AMD EPYC).", "r²SCAN relaxation of the stack in our DFT code, 10 runs (360 atoms): 270 to 713 s each on 16 vCPUs (AMD EPYC, Intel Xeon)."]}